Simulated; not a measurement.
{"formula": "TmAgSe2", "space_group": "P2_12_12_1", "property": "core-level shift in X-ray photoemission", "of": {"line": "Ag 3d", "reference": "silver, in space group 225"}, "method": {"name": "r²SCAN without spin–orbit coupling, with a core electron taken out of one atom in a supercell of 64 atoms, and the valence electrons relaxed (ΔSCF). Our own script subtracts the reference crystal's result", "program": "VASP 6.6.1, with our DFT code and pydefect 0.10.1 for a charged supercell's images", "known_error": "In our tests on 31 lines of mostly covalent crystals with a gap and no oxygen or halogen, it missed the measured shifts by 0.3 eV on average, usually too high, and by about 0.9 in diamond, AlN and ZnS, while in ionic oxides most shifts were about 1 eV too high."}, "notes": ["The hole leaves the supercell charged. The screening part includes a correction of +0.23 eV for its periodic images, with the electrons' permittivity of 7.2 to 7.9 that our DFT code gives in r²SCAN.", "Counted from the valence band's top, as the known error's measurements of such crystals are too, a shift tells as much of that top as of the atom's charge. Counted from the Fermi level, as most spectra are, the line would lie higher by up to that top's real distance from the conduction band. The top is r²SCAN's, whose error differs between kinds of state, so a small shift between two crystals with unlike tops may be the functional's.", "The 4f electrons of Tm are held in the core, so the line is counted from a valence band's top that leaves out their levels, though those may be the real crystal's highest filled ones.", "A positive shift is a higher binding energy than the reference's. The initial-state part is from the level's depth in the ground state, and the screening part is positive where the hole is screened less well than in the reference. Satellites, vibrations and surfaces are left out.", "The level's depth is from the crystal's own cell, and the screening part from two runs of the supercell with the same settings, with the hole and without. There the hole's atom is a species of its own, and the others may have softer PAW files.", "The reference was calculated at its measured structure.", "The remaining notes are on the crystal's structure and ground state.", "Tm is calculated as trivalent, with its 4f electrons held in the core, so their moment and levels are left out. Its PAW file is pslibrary's, regenerated with an added f projector that was set by agreement with VASP.", "Tm's empty 4f level may really lie below the conduction band, and narrow the gap.", "r²SCAN puts Cu's and Ag's filled d levels too high, so such a compound's gap is typically 0.6 to 1.1 eV too narrow, and can close."], "values": {"binding_energy_from_the_valence_band_top_eV": 367.82, "binding_energy_shift_eV": -0.48, "initial_state_part_eV": -1.38, "screening_part_eV": 0.9, "counted_from": "the valence band's top", "reference_counted_from": "the Fermi level"}, "structure": {"cell": {"a": 4.169, "b": 6.803, "c": 13.614}, "sites": [["Ag", "4a", 0.0122, 0.208, 0.3761], ["Tm", "4a", 0.2275, 0.7098, 0.3715], ["Se", "4a", 0.2271, 0.585, 0.7258], ["Se", "4a", 0.2324, 0.9846, 0.5276]], "relaxed_in": "r²SCAN", "starting_structure": "a calculated one from the Materials Project"}, "ground_state": {"method": "r²SCAN", "program": "our DFT code", "energy_above_hull_meV_per_atom": 5, "magnetic_order_without_4f_moments": "none"}, "notes_on_the_results": {"notes": ["The remaining notes are on the crystal's structure and ground state.", "The crystal lies 5 meV per atom above another structure of this formula, one built by analogy with a form of TmAgTe₂, in space group P-42_1m."]}, "run_times": {"this_property": ["Our DFT code, r²SCAN DFPT permittivity and Born charges with their ground state (16 atoms, 60 k-points, 960-point k-mesh for the field's response in a reduced basis): 9.0 min on 16 vCPUs (AMD EPYC).", "pydefect, image-charge correction: 2 s on 4 vCPUs (AMD EPYC).", "Its runs, timed or not, include those on its reference."]}}